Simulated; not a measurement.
{"material": "amorphous Al₅₄Mg₂₄Si₁₇B₅ oxide", "nominal_atomic_percent": {"Al": 21.91, "B": 2.03, "Mg": 9.74, "O": 59.43, "Si": 6.9}, "how_its_cells_were_made": "The learned potential PET-MAD-S 1.6 cooled 6 melts of about 101 atoms (starting temperature 3400 to 3900 K) at 92 to 110 K/ps, with its pressure corrected to DFT's, to 45% of their starting temperature, and then to 300 K in a few ps. VASP, in r²SCAN+rVV10 without spin, then relaxed each glass's atoms and volume at 0 K. Springs kept the hot anions from pairing. So fast a quench leaves more disorder than a real glass has, and the composition may really crystallise or unmix.", "cell": "Number 1 of 6. One cell's values scatter about the glass's.", "atoms_in_the_cell": {"Al": 22, "B": 2, "Mg": 10, "O": 60, "Si": 7}, "structure": {"method": "A learned potential's quench, last relaxed in r²SCAN+rVV10 by our DFT code.", "cubic_cell_side_angstrom": 10.431, "positions_angstrom": {"Al": [[1.08, 7.03, 3.87], [5.01, 2.43, 2.74], [0.23, 4.43, 7.97], [2.33, 6.09, 9.51], [9.64, 6.78, 6.42], [7.68, 5.45, 7.86], [2.37, 0.67, 0.92], [8.19, 2.73, 8.06], [4.41, 3.37, 5.0], [7.54, 2.59, 3.82], [3.51, 6.09, 4.49], [10.02, 1.36, 5.52], [4.75, 9.83, 7.4], [10.1, 4.29, 4.77], [6.99, 5.88, 1.33], [6.19, 7.33, 6.11], [6.63, 7.66, 9.38], [1.07, 7.95, 1.06], [9.61, 6.63, 9.9], [0.41, 4.86, 1.82], [1.23, 10.17, 3.47], [7.26, 0.36, 2.12]], "B": [[0.28, 9.63, 9.93], [5.62, 3.43, 7.63]], "Mg": [[4.09, 7.33, 1.59], [6.95, 5.33, 4.47], [8.95, 9.05, 4.54], [3.35, 2.62, 8.18], [9.22, 8.98, 8.07], [5.32, 4.67, 10.08], [0.55, 1.57, 8.16], [2.02, 2.85, 3.54], [7.17, 0.48, 9.34], [4.64, 10.35, 4.07]], "O": [[7.65, 6.2, 6.19], [3.22, 4.6, 9.95], [7.94, 6.77, 0.15], [0.98, 8.55, 2.75], [10.17, 0.1, 4.26], [5.92, 3.54, 3.92], [0.94, 0.54, 6.53], [1.75, 1.08, 2.48], [6.9, 3.82, 7.29], [5.73, 0.02, 5.9], [10.28, 8.32, 10.05], [2.2, 6.99, 5.41], [6.39, 0.23, 0.65], [9.95, 7.41, 4.79], [0.07, 6.43, 1.15], [6.99, 8.3, 4.86], [5.23, 3.12, 8.88], [5.16, 6.26, 5.12], [5.57, 8.25, 7.44], [7.6, 9.08, 9.09], [0.62, 5.67, 9.21], [1.92, 3.9, 1.75], [7.96, 1.41, 5.05], [3.13, 4.39, 4.52], [10.32, 5.12, 6.34], [9.79, 3.71, 1.07], [5.2, 8.63, 2.96], [3.85, 1.99, 4.01], [10.22, 0.04, 9.04], [8.95, 4.31, 8.53], [2.79, 6.75, 3.05], [4.64, 3.36, 6.68], [7.15, 1.29, 7.61], [0.41, 2.72, 4.68], [1.49, 3.24, 8.03], [8.2, 2.17, 9.86], [0.46, 5.29, 3.54], [0.51, 7.92, 7.17], [8.14, 1.96, 2.13], [7.2, 4.13, 0.99], [6.28, 5.98, 8.78], [2.62, 10.08, 4.66], [1.29, 9.83, 0.4], [8.91, 6.86, 8.14], [5.33, 8.27, 0.06], [7.19, 6.63, 2.92], [4.36, 3.04, 1.29], [9.53, 2.23, 7.04], [2.51, 7.31, 0.3], [4.95, 0.02, 9.04], [8.44, 4.04, 4.23], [7.83, 9.27, 2.73], [3.51, 0.88, 7.02], [8.5, 9.8, 6.38], [2.82, 6.58, 7.92], [2.49, 2.05, 10.25], [5.28, 5.87, 1.16], [3.86, 10.25, 1.11], [2.91, 9.02, 7.0], [6.07, 1.09, 3.16]], "Si": [[2.94, 3.43, 0.6], [6.7, 8.16, 3.28], [2.07, 7.56, 6.93], [7.29, 0.44, 6.23], [2.4, 10.43, 6.25], [5.06, 9.86, 0.12], [8.38, 3.03, 0.82]]}}, "density": {"method": "The volume that VASP's r²SCAN+rVV10 gave after the learned potential's quench.", "known_error": "It was 4% from the measured density (root mean square) in 45 oxide glasses and dense films.", "g_per_cm3": 2.95}, "thermal_conductivity": {"method": "Calculated by the harmonic theory of Allen and Feldman, in r²SCAN+rVV10 without spin, by our plane-wave PAW DFT code. That relaxed the cell's atoms again at its volume, to 0.003 eV/Å, and found its force constants by perturbation theory, at 500 eV and Γ. They were interpolated to 4×4×4 wavevectors, with the long-ranged forces of the Born charges. A mode's diffusivity sums its couplings to the others by the heat flux, and we gave that sum's delta function a Gaussian's standard deviation of 1.4 meV, which is four spacings of the lower half of the modes. The modes have Bose–Einstein statistics, and the structure is frozen at every temperature. Anharmonicity, the long free paths of sound waves, any electrons' heat and a film's interfaces are left out.", "known_error": "It usually reads low, and it failed its check on films. For about 55 bulk oxide glasses at room temperature, it gave a median 0.8 of the measured value, and 0.65 to 1.1 for eight in ten. About a quarter of those were measured as diffusivities, which we multiplied by our own heat capacities. For 19 oxide and nitride films the median was 0.8 too, but that range was 0.5 to 1.6, and it predicted the changes between one laboratory's films no better than assuming none. In–Zn and In–Ga–Zn oxides read 0.45 to 0.75, and no oxide of Hf or Zr could be checked. Other temperatures are nearly unchecked, and the cold values can be much lower still, as Si₃N₄'s was at 100 K.", "at_300_k_w_per_m_k": 1.27, "along_x_y_and_z_at_300_k_w_per_m_k": [1.18, 1.38, 1.24], "by_temperature_w_per_m_k": {"100 K": 0.526, "150 K": 0.81, "200 K": 1.02, "250 K": 1.16, "300 K": 1.27, "400 K": 1.4, "500 K": 1.48, "600 K": 1.52}}, "dielectric_response": {"method": "Perturbation theory in r²SCAN+rVV10 by our DFT code, on a shifted 2×2×2 mesh, with the ions' part from the harmonic modes at Γ. One soft mode can dominate that part in a cell.", "known_error": "These weren't themselves checked against measurements. In 356 oxide cells both constants were a median 2% above those of a method in VASP, whose static constant erred by about 25% against measured oxides. That one was 1.6 to 1.8 times too high for five of nine films with much La or Zr, and only 0.4 to 0.6 of the four highest measured constants, those of Nb₂O₅, SrTa₂O₆, LaLuO₃ and a bismuth borate.", "electronic_dielectric_constant": 2.69, "static_dielectric_constant": 7.68, "mean_born_charges_e": {"Al": 2.72, "B": 2.08, "Mg": 2.04, "O": -1.77, "Si": 3.08}}, "run_times": ["r²SCAN+rVV10 relaxation, perturbation theory with a field and Allen–Feldman sums in our DFT code (101 atoms): 373 s on 16 vCPUs (AMD EPYC)."]}